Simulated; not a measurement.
{"formula": "CoAl3", "space_group": "P4_2/mnm", "property": "Bader charges", "method": {"name": "r²SCAN, with Bader's analysis of the density", "program": "our DFT code", "known_error": "In our tests on over 100 crystals, our DFT code's and VASP's mean charges of an element differed by 0.01 e in the median, and by about 0.3 e at most, in perchlorates, where our DFT code's match a calculation with all the electrons."}, "notes": ["Sites are numbered by element in the order of the structure's list, and are given only where an element's atoms differ by 0.05 e or more.", "A Bader charge is not an oxidation state: in a salt it's usually smaller, and in an alloy it also counts how the atoms share the space.", "Our own script averages the atoms' charges, and gives any maximum of the density on a bond between two like atoms of a non-metal or metalloid to those atoms.", "Electrons between the atoms, as in an electride, count as an atom's unless the density has a maximum there.", "The remaining notes are on the crystal's structure and ground state.", "r²SCAN puts the magnetic metals Cr, Fe and Co too low in energy beside many of their compounds, so one that has been made can seem unstable, most of all where that element is among its competing phases."], "caution": "The crystal's structure or ground state is in some doubt; see the notes after the results.", "structure": {"cell": {"a": 6.215, "c": 6.196}, "sites": [["Co", "4f", 0.1496, 0.1496, 0], ["Al", "4c", 0, 0.5, 0], ["Al", "8j", 0.3455, 0.3455, 0.2551]], "relaxed_in": "r²SCAN", "starting_structure": "a calculated one from the Alexandria database"}, "values": {"mean_charges_e": {"Co": -4.59, "Al": 1.53}, "charges_of_unlike_sites_e": {"Al1": 1.42, "Al2": 1.59}, "mean_basin_volumes_Å3": {"Co": 31.9, "Al": 9.3}}, "ground_state": {"method": "r²SCAN", "program": "our DFT code", "energy_above_hull_meV_per_atom": 34, "magnetic_order": "none"}, "notes_on_the_results": {"notes": ["The remaining notes are on the crystal's structure and ground state.", "The crystal lies 34 meV per atom above another structure of this formula, one built by analogy with a form of IrAl₃, in space group P6_3/mmc."]}, "run_times": {"this_property": ["Our DFT code, r²SCAN single point with Bader charges (16 atoms, 360 k-points): 74 s on 4 vCPUs (AMD EPYC)."]}}